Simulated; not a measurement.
{"formula": "NbFeP", "space_group": "Pnma", "property": "Seebeck coefficient against doping and temperature", "of": {"carriers": "electrons"}, "method": {"name": "Boltzmann equation at a constant relaxation time, on r²SCAN's bands with spin–orbit coupling", "program": "The DFT code and BoltzTraP2 26.3.1", "known_error": "In our tests on six undoped semimetals at 300 K, it had the wrong sign in four, and missed the measured coefficients by 9 to 177 μV/K. In later tests with the DFT code on ScAs and WSi₂, whose bands overlap by over 1 eV, it had the right signs, and missed their small coefficients by up to 7 μV/K. Our only test on a doped crystal whose bands overlap by over 0.1 eV in r²SCAN was Cu₃SbSe₄, which is really a semiconductor, and there it missed measured coefficients by up to 340 μV/K."}, "notes": ["BoltzTraP2 interpolated the bands from 728 k-points that symmetry leaves distinct, and misses further points near the edges by about 2 meV.", "Each mass is that of one parabolic band with as many electrons and the same conductivity or Seebeck coefficient. Those are of the electrons alone, and count the undoped crystal's own among them.", "The values without an axis are for grains of all orientations side by side.", "While one sign of carrier conducts, the coefficient depends on how the relaxation time changes with energy, and not on its length. The second set of values has scattering in proportion to the density of states, which in doped crystals missed measurements by more, nearly always falling short, and sometimes had the wrong sign. Among undoped semimetals it had the measured sign in CoSi, NbP, NbAs, TaAs and ScAs, but on r²SCAN's bands not in Fe₂VAl.", "Doping only moves the Fermi level in the static crystal's bands, which is crude at 10²¹ per cm³. Phonon drag and polarons are left out, and whether the crystal can be so doped or so heated isn't calculated."], "caution": "Some of these results are doubtful; see the notes after them.", "values": {"net_doping_per_cm3": [1e+18, 1e+19, 1e+20, 1e+21], "seebeck_coefficient_microvolt_per_K": {"300 K": [-4, -4, -4, -2], "600 K": [-3, -3, -3, -4], "900 K": [1, 1, 1, -2]}, "seebeck_coefficient_with_scattering_by_density_of_states_microvolt_per_K": {"300 K": [-1, -1, 0, 3], "600 K": [-2, -2, -1, 6], "900 K": [0, 0, 1, 8]}, "seebeck_coefficient_by_axis_microvolt_per_K": {"a": {"300 K": [-2, -2, -2, 4], "600 K": [-2, -2, -2, 1], "900 K": [-1, -1, -1, -1]}, "b": {"300 K": [-11, -11, -12, -11], "600 K": [-16, -16, -16, -17], "900 K": [-14, -14, -14, -18]}, "c": {"300 K": [5, 5, 5, 6], "600 K": [13, 13, 13, 13], "900 K": [22, 22, 22, 20]}}, "conductivity_over_relaxation_time_1e18_per_ohm_m_s": {"300 K": [66, 66, 66, 67], "600 K": [65, 65, 66, 66], "900 K": [67, 67, 67, 67]}, "conductivity_over_relaxation_time_by_axis_1e18_per_ohm_m_s": {"a": {"300 K": [49, 49, 49, 49], "600 K": [48, 48, 48, 48], "900 K": [47, 47, 47, 47]}, "b": {"300 K": [83, 83, 84, 90], "600 K": [84, 84, 85, 90], "900 K": [88, 88, 88, 91]}, "c": {"300 K": [64, 64, 64, 62], "600 K": [64, 64, 64, 62], "900 K": [65, 65, 65, 63]}}, "undoped_seebeck_coefficient_microvolt_per_K": {"300 K": -4, "600 K": -3, "900 K": 1}, "undoped_seebeck_coefficient_with_scattering_by_density_of_states_microvolt_per_K": {"300 K": -1, "600 K": -2, "900 K": 0}, "undoped_seebeck_coefficient_by_axis_microvolt_per_K": {"a": {"300 K": -2, "600 K": -2, "900 K": -1}, "b": {"300 K": -11, "600 K": -16, "900 K": -14}, "c": {"300 K": 5, "600 K": 13, "900 K": 22}}, "undoped_conductivity_over_relaxation_time_1e18_per_ohm_m_s": {"300 K": 66, "600 K": 65, "900 K": 67}, "undoped_conductivity_over_relaxation_time_by_axis_1e18_per_ohm_m_s": {"a": {"300 K": 49, "600 K": 48, "900 K": 47}, "b": {"300 K": 83, "600 K": 84, "900 K": 88}, "c": {"300 K": 64, "600 K": 64, "900 K": 65}}, "undoped_carriers_of_each_sign_per_cm3": {"300 K": 1.1e+21, "600 K": 1.3e+21, "900 K": 1.6e+21}, "fermi_level_above_the_conduction_band_bottom_eV": {"300 K": [0.21, 0.21, 0.21, 0.26], "600 K": [0.21, 0.21, 0.21, 0.25], "900 K": [0.21, 0.21, 0.21, 0.25]}, "conductivity_mass_in_electron_masses": {"300 K": [0.87, 0.87, 0.88, 1.0], "600 K": [1.0, 1.0, 1.0, 1.2], "900 K": [1.3, 1.3, 1.3, 1.5]}, "seebeck_mass_in_electron_masses": {"300 K": [1.4, 1.4, 1.4, 1.3], "600 K": [1.5, 1.5, 1.4, 1.4], "900 K": [1.5, 1.5, 1.5, 1.5]}, "highest_power_factor_over_relaxation_time_1e10_W_per_m_K2_s": {"300 K": 0.1, "600 K": 0.082, "900 K": 0.028}, "doping_at_that_power_factor_per_cm3": {"300 K": 1e+17, "600 K": 9e+20, "900 K": 1e+21}, "seebeck_coefficient_at_that_power_factor_microvolt_per_K": {"300 K": -4, "600 K": -4, "900 K": -2}, "overlap_of_these_bands_eV": 0.43}, "structure": {"cell": {"a": 6.12, "b": 3.577, "c": 6.892}, "sites": [["Nb", "4c", 0.0201, 0.25, 0.1774], ["Fe", "4c", 0.1407, 0.25, 0.5628], ["P", "4c", 0.2792, 0.25, 0.8828]], "relaxed_in": "r²SCAN", "starting_structure": "a calculated one from the Materials Project"}, "ground_state": {"method": "r²SCAN", "program": "dft", "energy_above_hull_meV_per_atom": 0, "magnetic_order": "none"}, "notes_on_the_results": {"notes": ["The undoped crystal's own electrons and holes change the coefficient by 10 μV/K or more up to 10²¹ per cm³ at 300 K, up to 10²¹ at 600 K and up to 10²¹ at 900 K, and the second set's often at heavier doping and lower temperature too. Those values, of which some even have their sign reversed, hang on the overlap, and on giving electrons and holes the same relaxation time. r²SCAN can close a real gap.", "The bands have an overlap of 0.43 eV, against an overlap of 0.43 eV without spin–orbit coupling. A narrow gap or an overlap can change much with the method, and these results with it.", "Within 0.3 eV of their bottom, the conduction bands have minima at a point near k = (0.32, 0, 0.47) (4 valleys). Here k is in the reciprocal axes of the conventional cell. Valleys with a barrier of under 15 meV between them count as one.", "If the real crystal has a gap, even HSE06 may leave it too narrow or closed, since the structure was relaxed without one, which can move the bonds that set it.", "The undoped values hang on the overlap, and the coefficient above all on the assumption that electrons and holes have the same relaxation time.", "The highest power factor is sought among the dopings of 10¹⁷ to 10²¹ per cm³ that give the coefficient the carriers' own sign, and leave the Fermi level within 0.5 eV of the overlap. At 300 and 900 K it is still rising at one of those limits. At 300, 600 and 900 K its coefficient is under 100 μV/K in size, so the carriers' own conduction of heat would leave a poor thermoelectric."]}, "run_times": {"this_property": ["r²SCAN+SOC single point with band energies, 4 runs (12 atoms, 360 k-points): from 23 s (bands at 60 k-points) to 62 s (bands at 258 k-points) on 16 vCPUs (AMD EPYC), summing to 3.2 min.", "BoltzTraP2, band interpolation and Boltzmann transport (12 atoms, 18 bands, 728 irreducible k-points): 33 s on 4 vCPUs (Intel Xeon).", "BoltzTraP2, band interpolation and search for valleys (12 atoms, 18 bands, 728 irreducible k-points): 25 s on 4 vCPUs (Intel Xeon).", "Together these used 55 vCPU-minutes."]}}